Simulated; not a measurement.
{"formula": "Ir8PdZnB6", "space_group": "Pmmm", "property": "Mössbauer parameters", "of": {"nucleus": "193Ir"}, "method": {"name": "r²SCAN", "program": "dft", "known_error": "These runs use's own PAW data, which differ from the ground state's."}, "notes": ["Spin–orbit coupling is left out, which can move the gradients at and beside Ir. In our tests it moved some heavy elements' by next to nothing, and Bi's in Bi₂Se₃ by over half.", "Where the asymmetry is near 1, the signs and Vzz's axis say little."], "caution": "Some of these results are doubtful; see the notes after them.", "values": {"sites": {"Ir1": {"isomer_shift_mm_per_s": -0.54, "quadrupole_splitting_mm_per_s": 0.23, "Vzz_1e21_V_per_m2": 1.44, "asymmetry": 0.5, "Vzz_axis": "along a"}, "Ir2": {"isomer_shift_mm_per_s": -0.51, "quadrupole_splitting_mm_per_s": 1.9, "Vzz_1e21_V_per_m2": 11.6, "asymmetry": 0.61, "Vzz_axis": "along c"}, "Ir3": {"isomer_shift_mm_per_s": -0.28, "quadrupole_splitting_mm_per_s": 0.58, "Vzz_1e21_V_per_m2": 3.36, "asymmetry": 0.87, "Vzz_axis": "along c"}, "Ir4": {"isomer_shift_mm_per_s": -0.45, "quadrupole_splitting_mm_per_s": -1.52, "Vzz_1e21_V_per_m2": -9.41, "asymmetry": 0.55, "Vzz_axis": "along a"}}, "mean_isomer_shift_mm_per_s": -0.44}, "structure": {"cell": {"a": 2.789, "b": 2.824, "c": 23.534}, "sites": [["Ir", "2q", 0, 0, 0.3053], ["Ir", "2r", 0, 0.5, 0.4169], ["Ir", "2s", 0.5, 0, 0.1957], ["Ir", "2t", 0.5, 0.5, 0.0876], ["Pd", "1a", 0, 0, 0], ["Zn", "1d", 0.5, 0, 0.5], ["B", "2q", 0, 0, 0.1264], ["B", "2s", 0.5, 0, 0.3794], ["B", "2t", 0.5, 0.5, 0.2624]], "relaxed_in": "r²SCAN", "starting_structure": "a calculated one, made by putting other elements into a structure from the Materials Project or the Crystallography Open Database and relaxing it with the learned potential PET-OMat"}, "ground_state": {"method": "r²SCAN", "program": "dft", "energy_above_hull_meV_per_atom": 49, "magnetic_order": "none"}, "notes_on_the_results": {"notes": ["The parameters are for atoms at rest. Velocities are for the γ ray of 73 keV. The splitting has the sign of eQVzz, for the ground level's tabulated quadrupole moment Q of +751 mb (Stone, IAEA, INDC(NDS)-0833, 2021). A site's number counts its element's sites in the structure's order.", "At Ir1, a coarser mesh of k-points changes the quadrupole splitting by 0.03 mm/s.", "At Ir3, a coarser mesh of k-points changes the quadrupole splitting by 0.06 mm/s.", "By Löwdin's projections in the DFT code, Ir2's d orbitals hold 8.01 electrons, and dxy + dx²−y² − (dxz + dyz)/2 − dz² is −0.36, with z along the axis of Vzz; Ir3's d orbitals hold 7.84 electrons, and dxy + dx²−y² − (dxz + dyz)/2 − dz² is +0.16, with z along the axis of Vzz; Ir4's d orbitals hold 7.85 electrons, and dxy + dx²−y² − (dxz + dyz)/2 − dz² is +0.11, with z along the axis of Vzz. These counts move charge from anions to cations, so they compare only between sites with like neighbours, and to about 0.03 electron. A positive imbalance makes Vzz more positive, but uneven p orbitals, which aren't counted, often outweigh it.", "The isomer shift is against Ir metal, from the density at the nucleus by a straight line that is fitted to the measured shifts of 7 sites. So few sites make the known error itself unsure, and five of them are complex ions, which we calculated in salts of our own choice."]}, "run_times": {"this_property": ["r²SCAN single point with electric field gradients (16 atoms, 1,020 k-points): 3.2 min on 4 vCPUs (Intel Xeon).", "r²SCAN single point with electric field gradients on a coarser k-mesh as a check (16 atoms, 540 k-points): 96 s on 4 vCPUs (Intel Xeon).", "r²SCAN single point (16 atoms, 540 k-points): 19 s on 16 vCPUs (AMD EPYC).", "Together these used 24 vCPU-minutes."]}}